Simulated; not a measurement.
{"formula": "Bi6Cu3S10I", "space_group": "Pnma", "property": "the gap in a hybrid made for molecules, with unscreened exchange at long range", "method": {"name": "a long-range corrected hybrid, starting from the crystal as relaxed in r²SCAN", "program": "dft", "settings": {"hybrid": "CAM-B3LYP"}, "run_in": "CAM-B3LYP", "as_run": ["The DFT code calculated the crystal as relaxed in r²SCAN, with no atom moved, in CAM-B3LYP, which has 19% exact exchange at short range and 65% at long range, with parameters fitted to molecules."], "in_general": "CAM-B3LYP (Yanai et al., 2004) and LC-ωPBE (Vydrov and Scuseria, 2006) lack a crystal's screening. Spin–orbit coupling and zero-point motion are left out. Allowing for those, in our tests CAM-B3LYP's gaps were 1 to 3 eV too wide in semiconductors and main-group oxides, and LC-ωPBE's 4 to 5, reaching 5 and 7 with partly filled d shells. CAM-B3LYP was within about 1 eV in alkali halides and alkaline-earth fluorides. The DFT code gives the levels and the moments. Our own scripts find the band edges, taking levels between the k-mesh's points from a like hybrid of shorter range.", "caveats": ["Spin–orbit coupling, which is left out, may narrow this gap. In our tests on 266 insulators with bismuth, pooled over methods from PBE and r²SCAN to hybrids and G₀W₀, it took 0.45 eV off the gap in the median, and up to 1.7."]}, "notes": ["The DFT code calculated the crystal as relaxed in r²SCAN, with no atom moved, in CAM-B3LYP, which has 19% exact exchange at short range and 65% at long range, with parameters fitted to molecules."], "structure": {"cell": {"a": 17.615, "b": 4.001, "c": 27.487}, "sites": [["Bi", "4c", 0.0132, 0.25, 0.1483], ["Bi", "4c", 0.1341, 0.25, 0.7413], ["Bi", "4c", 0.2427, 0.25, 0.3441], ["Bi", "4c", 0.339, 0.25, 0.0744], ["Bi", "4c", 0.4013, 0.25, 0.507], ["Bi", "4c", 0.4547, 0.25, 0.9374], ["Cu", "4c", 0.0528, 0.25, 0.3124], ["Cu", "4c", 0.3178, 0.25, 0.6146], ["Cu", "4c", 0.3394, 0.25, 0.7505], ["S", "4c", 0.0311, 0.25, 0.9473], ["S", "4c", 0.0817, 0.25, 0.5121], ["S", "4c", 0.1341, 0.25, 0.0783], ["S", "4c", 0.1468, 0.25, 0.8365], ["S", "4c", 0.1955, 0.25, 0.6344], ["S", "4c", 0.2401, 0.25, 0.249], ["S", "4c", 0.3788, 0.25, 0.83], ["S", "4c", 0.4, 0.25, 0.6792], ["S", "4c", 0.4716, 0.25, 0.2516], ["S", "4c", 0.4775, 0.25, 0.1154], ["I", "4c", 0.2514, 0.25, 0.9545]], "relaxed_in": "r²SCAN", "starting_structure": "a measured one from the Crystallography Open Database"}, "values": {"band_gap_by_CAM-B3LYP_in_eV": 3.83}, "notes_on_the_results": {"notes": ["Band gap (CAM-B3LYP): 3.83 eV, direct, at Γ. Spin–orbit coupling, which is left out, may narrow this gap. In our tests on 266 insulators with bismuth, pooled over methods from PBE and r²SCAN to hybrids and G₀W₀, it took 0.45 eV off the gap in the median, and up to 1.7. r²SCAN's own gap is 0.77 eV, and direct."]}, "run_times": {"this_calculation": ["CAM-B3LYP single point (80 atoms, 4 k-points): 13 min on 32 vCPUs (AMD EPYC)."]}}